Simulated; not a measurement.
{"formula": "ScVTe2O8", "space_group": "P2_1/c", "property": "relaxed structure and formation energy", "method": {"name": "r²SCAN+rVV10", "program": "dft", "known_error": "On layered crystals in our tests, it missed measured formation enthalpies by 0.08 eV per atom and volumes by 1.9% on average. Its competing phases and elements may have used any of our builds. Put on one zero, their energies agreed within 0.13 meV per atom in nine of ten, but about one magnetic run in fifty ended in another state."}, "notes": ["A learned potential took the relaxation's first steps, and DFT finished it. No distortion of lower symmetry was looked for, except any that an order of spins or orbitals brings, so the crystal may be unstable against one.", "The values with spin–orbit coupling rest on a further run, with no atom moved. All the others leave it out.", "The hull is built from a list of measured and predicted phases of these elements, in the same method. Most of those were relaxed by a learned potential and then loosely by DFT, which in a few left the potential's cell as it was.", "In our tests the cohesive energies of 22 transition metals missed by 0.4 eV per atom on average, and a compound carries its elements' errors in proportion.", "A label such as Te1 counts that element's sites, in the structure's order.", "Our list of phases has no other structure of this formula, so none was compared.", "In our tests on thirteen oxides of pentavalent V, the gap in r²SCAN was from 13% narrower than the measured one to 30% wider, and more often wider."], "structure": {"cell": {"a": 7.786, "b": 5.072, "c": 17.851, "beta": 112.03}, "sites": [["Sc", "4e", 0.0205, 0.2278, 0.1745], ["V", "4e", 0.2891, 0.2091, 0.4273], ["Te", "4e", 0.2059, 0.6551, 0.0663], ["Te", "4e", 0.3505, 0.7389, 0.2798], ["O", "4e", 0.0309, 0.0986, 0.5708], ["O", "4e", 0.1043, 0.0877, 0.904], ["O", "4e", 0.1152, 0.5641, 0.2521], ["O", "4e", 0.2426, 0.5656, 0.8614], ["O", "4e", 0.2621, 0.0359, 0.2156], ["O", "4e", 0.3424, 0.0926, 0.5295], ["O", "4e", 0.3633, 0.5705, 0.1763], ["O", "4e", 0.46, 0.1262, 0.919]], "relaxed_in": "r²SCAN+rVV10", "before_relaxation": {"source": "a calculated one from the Materials Project", "space_group": "P2_1/c", "cell": {"a": 8.232, "b": 5.195, "c": 18.169, "beta": 112.12}, "sites": [["Sc", "4e", 0.013, 0.2279, 0.1732], ["V", "4e", 0.2813, 0.2105, 0.4276], ["Te", "4e", 0.2048, 0.6447, 0.069], ["Te", "4e", 0.3332, 0.7494, 0.2773], ["O", "4e", 0.0342, 0.0968, 0.5733], ["O", "4e", 0.1065, 0.079, 0.904], ["O", "4e", 0.113, 0.5668, 0.2515], ["O", "4e", 0.2333, 0.5623, 0.8607], ["O", "4e", 0.2438, 0.0392, 0.213], ["O", "4e", 0.3324, 0.0968, 0.5305], ["O", "4e", 0.3608, 0.5779, 0.1785], ["O", "4e", 0.4511, 0.1367, 0.9207]]}}, "values": {"formation_energy_eV_per_atom": -2.158, "energy_above_hull_meV_per_atom": 0, "cohesive_energy_eV_per_atom": 5.24, "band_gap_eV": 3.01, "gap_is_direct": true, "least_direct_gap_eV": 3.01, "density_g_per_cm3": 4.87, "volume_Å3_per_atom": 13.61, "magnetic_order": "none", "formation_energy_with_spin_orbit_eV_per_atom": -2.149, "band_gap_with_spin_orbit_eV": 3.0, "least_direct_gap_with_spin_orbit_eV": 3.0, "dimensions_of_bonding": 2, "is_polar": false, "nearest_neighbours_Å": {"V–O": 1.62, "Te–O": 1.86, "Sc–O": 2.0}, "neighbours": {"Sc": "6 O at 2.00 to 2.17 Å [ScO₆ octahedron, angles 75 to 102°]", "V": "4 O at 1.62 to 1.81 Å [VO₄ tetrahedron, uneven bonds]", "Te1": "4 O (3 at 1.90 to 1.93 and 1 at 2.47 Å) [TeO₃ trigonal pyramid]", "Te2": "4 O at 1.86 to 2.17 Å", "O1": "2 Te at 1.90 and 2.47 Å and 1 Sc at 2.08 Å", "O2": "1 V at 1.69 Å and 1 Sc at 2.11 Å (V–O–Sc 140°)", "O3": "1 Te at 1.93 Å and 2 Sc at 2.14 and 2.15 Å", "O4": "1 V at 1.77 Å, 1 Sc at 2.17 Å and 1 Te at 2.17 Å", "O5": "1 Te at 1.86 Å and 1 Sc at 2.00 Å (Te–O–Sc 134°)", "O6": "1 V at 1.81 Å and 1 Te at 1.91 Å (V–O–Te 128°)", "O7": "2 Te at 1.93 and 2.07 Å (126° apart)", "O8": "1 V at 1.62 Å"}, "shortest_distances_of_other_pairs_Å": {"Sc–V": 3.43, "Sc–Sc": 3.8, "V–V": 3.95}, "lowest_mixture_of_other_formulas": [{"formula": "TeO2", "space_group": "P4_32_12", "share_of_atoms": 0.5, "formation_energy_eV_per_atom": -1.121, "structure_is_from": "the Materials Project"}, {"formula": "ScVO4", "space_group": "I4_1/amd", "share_of_atoms": 0.5, "formation_energy_eV_per_atom": -3.183, "structure_is_from": "the Materials Project"}], "energy_above_that_mixture_meV_per_atom": -6}, "measured": ["Measured: density 4.742 g/cm³ (calculated from unit cell).", "Measured: volume 13.98 Å³/atom (298 K, diffraction)."], "notes_on_the_results": {"notes": ["Through its 6 O, Sc shares an edge with 1 Te, and corners with 2 Sc (Sc–O–Sc 125°), 2 V and 4 Te. Through its 4 O, V shares corners with 2 Sc and 2 Te. Through its 4 O, Te1 shares an edge with 1 Te, and corners with 2 Sc, 1 V and 1 Te (Te–O–Te 126°). Through its 4 O, Te2 shares an edge with 1 Sc, and corners with 2 Sc, 1 V and 1 Te (Te–O–Te 126°).", "The strongest bonds, judged by their lengths, form layers, and the shortest contact between those is Te–O at 2.66 Å.", "The formation energy is relative to hcp Sc (ferromagnetic in r²SCAN+rVV10, unlike the real metal; the moments lower that metal by about 40 meV per Sc atom), bcc V, trigonal Te and O₂ molecules.", "The relaxed crystal is itself among the listed phases, one from the Materials Project, and the Materials Project or the COD lists a sample in its space group.", "No moments survive from a start with parallel spins.", "The band gap is direct, at a point near k = (0.5, 0, −0.18). Here k is in the reciprocal axes of the conventional cell."]}, "run_times": {"relaxation_and_ground_state": ["The learned potential PET-OMat, first guess at the structure, which DFT may not use (48 atoms): 13 s on 4 vCPUs (AMD EPYC).", "r²SCAN+rVV10 single point, 2 runs (48 atoms, 12 k-points): 11 s and 16 s (spin-polarised) on 16 vCPUs (AMD EPYC).", "r²SCAN+rVV10 relaxation, 2 runs (48 atoms): 31 s (12 k-points, 11 steps) and 35 s (70 k-points, 2 steps) on 16 vCPUs (AMD EPYC).", "r²SCAN+rVV10 single point with band energies, 3 runs (48 atoms, 18 k-points): from 29 s to 36 s (both of those: bands at 33 k-points) on 16 vCPUs (AMD EPYC), summing to 97 s.", "r²SCAN+rVV10+SOC single point with band energies (48 atoms, 12 k-points, bands at 16 k-points): 59 s on 16 vCPUs (AMD EPYC).", "Together these used 67 vCPU-minutes."]}}